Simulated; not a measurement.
{"material": "amorphous Y₀.₈Sc₀.₂O₀.₉₁N₀.₃₉ on 4H-SiC", "family": "amorphous insulators on GaN and silicon carbide", "design": {"channel": "4H-SiC", "host": "Y", "guest": "Sc", "share": 0.2, "nitrogen": 0.3}, "what": "one periodic stack of amorphous Y₀.₈Sc₀.₂O₀.₉₁N₀.₃₉ and 4H-SiC(0001), with two interfaces", "formula": "Sc8Y33C120H24N19O45Si120", "method": "Quenched from the melt with the learned potential PET-MAD, and partly relaxed in r²SCAN with the channel's inner planes held. The barriers use this stack's line-up, HSE06 edges for the channel, and dielectric-dependent PBE0 edges for the vibrating glass. The channel is two mirrored halves, whose backs are capped with hydrogen and face each other across a gap.", "check_against_measurements": {"summary": "Barriers for holes were compared with 18 photoemission values from three groups, mostly of simple oxides on GaN. A change of insulator within one group's values was 0.63 eV off, against 1.03 eV for predicting no change, but among the metal oxides alone it was hardly better than predicting no change. Barriers for electrons failed the same check (1.6 eV off, no better than no change), and oxynitrides, the interface's own dipole and the other properties are unchecked.", "properties": {"barrier for holes": {"bar": "missed, with an error in a change of 0.63 eV, where 0.5 was allowed and predicting no change gives 1.03", "least_change_taken_as_resolved": "0.65 eV"}}, "failed": {"barrier for electrons": "an error in a change of 1.63 eV, against a bar of 0.50 and 1.60 for predicting no change"}}, "known_limit": "Against 12 measured cases on GaN and SiC, ten of this method's conduction edges were within about 0.8 eV, as often high as low. MgO's was about 3 eV too low, and that of an oxide of Al and Ti 1.5 eV too high. So a change in the barrier for electrons between insulators was no better than predicting none.", "caveats": ["By our own rule, a cell is partly crystallised if its cations' strongest Bragg peak is over half a perfect crystal's. Glassy ones have 0.15 to 0.4 of it, and some lie between.", "The hybrid's gaps of these glasses can miss those of real films by about 2 eV either way. Silica's is 9.9 eV against a measured 8.9 (Afanas'ev and Stesmans, 2000), and MgO's barriers on GaN are 2.3 eV for holes and 0.1 for electrons, against a measured 1.2 and 2.8 (Supardan and colleagues, 2019)."], "quench_ps": 13.8, "partly_crystallised": false, "strongest_bragg_peak_of_the_cations": 0.336, "barriers_ev": {"electrons": -0.993, "holes": 1.425}, "r2scan_gap_at_one_k_point_ev": 1.222, "largest_force_left_ev_angstrom": 0.106, "structure_from_learned_potential": {"lattice_angstrom": [[9.228, 5.328, 0.0], [-9.228, 5.328, 0.0], [0.0, 0.0, 47.334]], "sites_fractional": [["Si", 0.9985, 0.5078, 0.5786], ["Si", 0.1673, 0.8385, 0.5796], ["Si", 0.9962, 0.9997, 0.5794], ["Si", 0.1636, 0.3319, 0.5794], ["Si", 0.3323, 0.6657, 0.5787], ["Si", 0.3341, 0.1686, 0.5793], ["Si", 0.4995, 0.4982, 0.5781], ["Si", 0.6586, 0.8265, 0.5786], ["Si", 0.4953, 0.9988, 0.5799], ["Si", 0.6661, 0.3325, 0.5793], ["Si", 0.8301, 0.6676, 0.5789], ["Si", 0.8269, 0.1644, 0.5791], ["C", 0.1668, 0.6692, 0.5658], ["C", 0.332, 0.0023, 0.5654], ["C", 0.1639, 0.1664, 0.5662], ["C", 0.3308, 0.4974, 0.5659], ["C", 0.4964, 0.8321, 0.5654], ["C", 0.5007, 0.3331, 0.5656], ["C", 0.6644, 0.6645, 0.565], ["C", 0.829, 0.9985, 0.5663], ["C", 0.6641, 0.1662, 0.5658], ["C", 0.8308, 0.5011, 0.5656], ["C", 0.9971, 0.834, 0.566], ["C", 0.9969, 0.3351, 0.5672], ["Si", 0.167, 0.6675, 0.5259], ["Si", 0.3332, 0.0004, 0.526], ["Si", 0.1662, 0.1664, 0.5261], ["Si", 0.3328, 0.4994, 0.5258], ["Si", 0.4991, 0.8332, 0.5258], ["Si", 0.5002, 0.3329, 0.5258], ["Si", 0.6664, 0.6663, 0.5255], ["Si", 0.8324, 0.9997, 0.526], ["Si", 0.666, 0.1664, 0.526], ["Si", 0.8328, 0.5002, 0.5257], ["Si", 0.9996, 0.8337, 0.526], ["Si", 0.9994, 0.3337, 0.5262], ["C", 0.1667, 0.5, 0.5126], ["C", 0.3333, 0.8333, 0.5126], ["C", 0.1667, 1.0, 0.5126], ["C", 0.3333, 0.3333, 0.5126], ["C", 0.5, 0.6667, 0.5126], ["C", 0.5, 0.1667, 0.5126], ["C", 0.6667, 0.5, 0.5126], ["C", 0.8333, 0.8333, 0.5126], ["C", 0.6667, 1.0, 0.5126], ["C", 0.8333, 0.3333, 0.5126], ["C", 0.0, 0.6667, 0.5126], ["C", 0.0, 0.1667, 0.5126], ["Si", 0.1667, 0.5, 0.4726], ["Si", 0.3333, 0.8333, 0.4726], ["Si", 0.1667, 1.0, 0.4726], ["Si", 0.3333, 0.3333, 0.4726], ["Si", 0.5, 0.6667, 0.4726], ["Si", 0.5, 0.1667, 0.4726], ["Si", 0.6667, 0.5, 0.4726], ["Si", 0.8333, 0.8333, 0.4726], ["Si", 0.6667, 1.0, 0.4726], ["Si", 0.8333, 0.3333, 0.4726], ["Si", 0.0, 0.6667, 0.4726], ["Si", 0.0, 0.1667, 0.4726], ["C", 0.1667, 0.6667, 0.4592], ["C", 0.3333, 0.0, 0.4592], ["C", 0.1667, 0.1667, 0.4592], ["C", 0.3333, 0.5, 0.4592], ["C", 0.5, 0.8333, 0.4592], ["C", 0.5, 0.3333, 0.4592], ["C", 0.6667, 0.6667, 0.4592], ["C", 0.8333, 0.0, 0.4592], ["C", 0.6667, 0.1667, 0.4592], ["C", 0.8333, 0.5, 0.4592], ["C", 0.0, 0.8333, 0.4592], ["C", 0.0, 0.3333, 0.4592], ["Si", 0.1667, 0.6667, 0.4194], ["Si", 0.3333, 0.0, 0.4194], ["Si", 0.1667, 0.1667, 0.4194], ["Si", 0.3333, 0.5, 0.4194], ["Si", 0.5, 0.8333, 0.4194], ["Si", 0.5, 0.3333, 0.4194], ["Si", 0.6667, 0.6667, 0.4194], ["Si", 0.8333, 0.0, 0.4194], ["Si", 0.6667, 0.1667, 0.4194], ["Si", 0.8333, 0.5, 0.4194], ["Si", 0.0, 0.8333, 0.4194], ["Si", 0.0, 0.3333, 0.4194], ["C", 1.0, 0.5, 0.4062], ["C", 0.1667, 0.8333, 0.4062], ["C", 0.0, 0.0, 0.4062], ["C", 0.1667, 0.3333, 0.4062], ["C", 0.3333, 0.6667, 0.4062], ["C", 0.3333, 0.1667, 0.4062], ["C", 0.5, 0.5, 0.4062], ["C", 0.6667, 0.8333, 0.4062], ["C", 0.5, 1.0, 0.4062], ["C", 0.6667, 0.3333, 0.4062], ["C", 0.8333, 0.6667, 0.4062], ["C", 0.8333, 0.1667, 0.4062], ["Si", 1.0, 0.5, 0.3662], ["Si", 0.1667, 0.8333, 0.3662], ["Si", 0.0, 0.0, 0.3662], ["Si", 0.1667, 0.3333, 0.3662], ["Si", 0.3333, 0.6667, 0.3662], ["Si", 0.3333, 0.1667, 0.3662], ["Si", 0.5, 0.5, 0.3662], ["Si", 0.6667, 0.8333, 0.3662], ["Si", 0.5, 1.0, 0.3662], ["Si", 0.6667, 0.3333, 0.3662], ["Si", 0.8333, 0.6667, 0.3662], ["Si", 0.8333, 0.1667, 0.3662], ["C", 0.1667, 0.6667, 0.3529], ["C", 0.3333, 0.0, 0.3529], ["C", 0.1667, 0.1667, 0.3529], ["C", 0.3333, 0.5, 0.3529], ["C", 0.5, 0.8333, 0.3529], ["C", 0.5, 0.3333, 0.3529], ["C", 0.6667, 0.6667, 0.3529], ["C", 0.8333, 0.0, 0.3529], ["C", 0.6667, 0.1667, 0.3529], ["C", 0.8333, 0.5, 0.3529], ["C", 0.0, 0.8333, 0.3529], ["C", 0.0, 0.3333, 0.3529], ["H", 0.1667, 0.6667, 0.3302], ["H", 0.3333, 0.0, 0.3302], ["H", 0.1667, 0.1667, 0.3302], ["H", 0.3333, 0.5, 0.3302], ["H", 0.5, 0.8333, 0.3302], ["H", 0.5, 0.3333, 0.3302], ["H", 0.6667, 0.6667, 0.3302], ["H", 0.8333, 0.0, 0.3302], ["H", 0.6667, 0.1667, 0.3302], ["H", 0.8333, 0.5, 0.3302], ["H", 0.0, 0.8333, 0.3302], ["H", 0.0, 0.3333, 0.3302], ["Si", 0.0066, 0.5062, 0.9998], ["Si", 0.1658, 0.8386, 0.9986], ["Si", 0.0035, 0.0042, 0.0006], ["Si", 0.1683, 0.333, 0.9994], ["Si", 0.3354, 0.672, 0.9968], ["Si", 0.3371, 0.172, 0.0002], ["Si", 0.5084, 0.5043, 0.0], ["Si", 0.669, 0.8359, 0.9998], ["Si", 0.5, 0.0031, 0.9977], ["Si", 0.6693, 0.3369, 0.002], ["Si", 0.8352, 0.6637, 0.0006], ["Si", 0.8355, 0.1704, 0.9999], ["C", 0.1704, 0.6726, 0.0124], ["C", 0.3346, 0.0024, 0.0127], ["C", 0.1682, 0.1687, 0.0137], ["C", 0.336, 0.5029, 0.0116], ["C", 0.5021, 0.8366, 0.0118], ["C", 0.5036, 0.3372, 0.0142], ["C", 0.6712, 0.6711, 0.0136], ["C", 0.8355, 0.0038, 0.0129], ["C", 0.6676, 0.1675, 0.0131], ["C", 0.8377, 0.5009, 0.0142], ["C", 0.9997, 0.8354, 0.0131], ["C", 0.0029, 0.336, 0.0127], ["Si", 0.1678, 0.6681, 0.0525], ["Si", 0.3336, 0.9999, 0.0526], ["Si", 0.1669, 0.167, 0.0533], ["Si", 0.3336, 0.5008, 0.0522], ["Si", 0.4998, 0.8336, 0.0523], ["Si", 0.5004, 0.3339, 0.0535], ["Si", 0.6672, 0.6675, 0.0532], ["Si", 0.8335, 0.0006, 0.0531], ["Si", 0.6664, 0.1661, 0.0531], ["Si", 0.8343, 0.5003, 0.0536], ["Si", 0.0003, 0.8338, 0.053], ["Si", 0.0006, 0.3339, 0.0529], ["C", 0.1667, 0.5, 0.0664], ["C", 0.3333, 0.8333, 0.0664], ["C", 0.1667, 1.0, 0.0664], ["C", 0.3333, 0.3333, 0.0664], ["C", 0.5, 0.6667, 0.0664], ["C", 0.5, 0.1667, 0.0664], ["C", 0.6667, 0.5, 0.0664], ["C", 0.8333, 0.8333, 0.0664], ["C", 0.6667, 1.0, 0.0664], ["C", 0.8333, 0.3333, 0.0664], ["C", 0.0, 0.6667, 0.0664], ["C", 0.0, 0.1667, 0.0664], ["Si", 0.1667, 0.5, 0.1064], ["Si", 0.3333, 0.8333, 0.1064], ["Si", 0.1667, 1.0, 0.1064], ["Si", 0.3333, 0.3333, 0.1064], ["Si", 0.5, 0.6667, 0.1064], ["Si", 0.5, 0.1667, 0.1064], ["Si", 0.6667, 0.5, 0.1064], ["Si", 0.8333, 0.8333, 0.1064], ["Si", 0.6667, 1.0, 0.1064], ["Si", 0.8333, 0.3333, 0.1064], ["Si", 0.0, 0.6667, 0.1064], ["Si", 0.0, 0.1667, 0.1064], ["C", 0.1667, 0.6667, 0.1197], ["C", 0.3333, 0.0, 0.1197], ["C", 0.1667, 0.1667, 0.1197], ["C", 0.3333, 0.5, 0.1197], ["C", 0.5, 0.8333, 0.1197], ["C", 0.5, 0.3333, 0.1197], ["C", 0.6667, 0.6667, 0.1197], ["C", 0.8333, 0.0, 0.1197], ["C", 0.6667, 0.1667, 0.1197], ["C", 0.8333, 0.5, 0.1197], ["C", 0.0, 0.8333, 0.1197], ["C", 0.0, 0.3333, 0.1197], ["Si", 0.1667, 0.6667, 0.1596], ["Si", 0.3333, 0.0, 0.1596], ["Si", 0.1667, 0.1667, 0.1596], ["Si", 0.3333, 0.5, 0.1596], ["Si", 0.5, 0.8333, 0.1596], ["Si", 0.5, 0.3333, 0.1596], ["Si", 0.6667, 0.6667, 0.1596], ["Si", 0.8333, 0.0, 0.1596], ["Si", 0.6667, 0.1667, 0.1596], ["Si", 0.8333, 0.5, 0.1596], ["Si", 0.0, 0.8333, 0.1596], ["Si", 0.0, 0.3333, 0.1596], ["C", 1.0, 0.5, 0.1728], ["C", 0.1667, 0.8333, 0.1728], ["C", 0.0, 0.0, 0.1728], ["C", 0.1667, 0.3333, 0.1728], ["C", 0.3333, 0.6667, 0.1728], ["C", 0.3333, 0.1667, 0.1728], ["C", 0.5, 0.5, 0.1728], ["C", 0.6667, 0.8333, 0.1728], ["C", 0.5, 1.0, 0.1728], ["C", 0.6667, 0.3333, 0.1728], ["C", 0.8333, 0.6667, 0.1728], ["C", 0.8333, 0.1667, 0.1728], ["Si", 1.0, 0.5, 0.2128], ["Si", 0.1667, 0.8333, 0.2128], ["Si", 0.0, 0.0, 0.2128], ["Si", 0.1667, 0.3333, 0.2128], ["Si", 0.3333, 0.6667, 0.2128], ["Si", 0.3333, 0.1667, 0.2128], ["Si", 0.5, 0.5, 0.2128], ["Si", 0.6667, 0.8333, 0.2128], ["Si", 0.5, 1.0, 0.2128], ["Si", 0.6667, 0.3333, 0.2128], ["Si", 0.8333, 0.6667, 0.2128], ["Si", 0.8333, 0.1667, 0.2128], ["C", 0.1667, 0.6667, 0.2261], ["C", 0.3333, 0.0, 0.2261], ["C", 0.1667, 0.1667, 0.2261], ["C", 0.3333, 0.5, 0.2261], ["C", 0.5, 0.8333, 0.2261], ["C", 0.5, 0.3333, 0.2261], ["C", 0.6667, 0.6667, 0.2261], ["C", 0.8333, 0.0, 0.2261], ["C", 0.6667, 0.1667, 0.2261], ["C", 0.8333, 0.5, 0.2261], ["C", 0.0, 0.8333, 0.2261], ["C", 0.0, 0.3333, 0.2261], ["H", 0.1667, 0.6667, 0.2487], ["H", 0.3333, 0.0, 0.2487], ["H", 0.1667, 0.1667, 0.2487], ["H", 0.3333, 0.5, 0.2487], ["H", 0.5, 0.8333, 0.2487], ["H", 0.5, 0.3333, 0.2487], ["H", 0.6667, 0.6667, 0.2487], ["H", 0.8333, 0.0, 0.2487], ["H", 0.6667, 0.1667, 0.2487], ["H", 0.8333, 0.5, 0.2487], ["H", 0.0, 0.8333, 0.2487], ["H", 0.0, 0.3333, 0.2487], ["Y", 0.9074, 0.5858, 0.7675], ["Y", 0.5099, 0.2611, 0.76], ["O", 0.7975, 0.7067, 0.7901], ["N", 0.1633, 0.8427, 0.6153], ["O", 0.7291, 0.0933, 0.8558], ["Y", 0.3401, 0.8232, 0.6417], ["O", 0.5273, 0.5129, 0.966], ["O", 0.1559, 0.8456, 0.9642], ["O", 0.4887, 0.6496, 0.8651], ["Y", 0.1759, 0.0433, 0.6417], ["O", 0.0624, 0.9769, 0.855], ["O", 0.4466, 0.9132, 0.841], ["N", 0.8436, 0.2321, 0.6739], ["Y", 0.9973, 0.36, 0.8242], ["Y", 0.6108, 0.1076, 0.8142], ["O", 0.8263, 0.6611, 0.6142], ["O", 0.5569, 0.2895, 0.6721], ["O", 0.7544, 0.8491, 0.8394], ["O", 0.4364, 0.0273, 0.7792], ["Y", 0.676, 0.0006, 0.9336], ["N", 0.3115, 0.7946, 0.7282], ["O", 0.5017, 0.4958, 0.6128], ["N", 0.4905, 0.9947, 0.6152], ["Y", 0.4288, 0.6904, 0.7022], ["O", 0.9695, 0.1543, 0.7261], ["O", 0.8329, 0.1766, 0.9643], ["O", 0.0038, 0.5027, 0.9653], ["O", 0.9934, 0.5239, 0.6138], ["Y", 0.5405, 0.9208, 0.7527], ["Y", 0.2278, 0.9123, 0.7553], ["Y", 0.0801, 0.0447, 0.7096], ["Y", 0.3545, 0.4975, 0.9435], ["O", 0.093, 0.368, 0.7841], ["Y", 0.1864, 0.1568, 0.9359], ["Y", 0.3328, 0.4777, 0.7721], ["Y", 0.8713, 0.2311, 0.7614], ["N", 0.88, 0.9267, 0.6813], ["O", 0.6507, 0.8062, 0.6125], ["Sc", 0.4256, 0.3441, 0.7002], ["N", 0.7931, 0.8942, 0.9003], ["Sc", 0.5738, 0.8704, 0.865], ["N", 0.0883, 0.2576, 0.8525], ["Sc", 0.9969, 0.6924, 0.6378], ["O", 0.1621, 0.565, 0.8399], ["O", 0.6942, 0.2217, 0.9161], ["Sc", 0.6833, 0.8139, 0.7973], ["O", 0.1588, 0.334, 0.6148], ["Sc", 0.8402, 0.3508, 0.9462], ["N", 0.7646, 0.3494, 0.7927], ["Y", 0.1008, 0.686, 0.7025], ["Y", 0.6316, 0.4329, 0.8201], ["O", 0.3255, 0.4629, 0.7243], ["N", 0.6402, 0.8186, 0.7236], ["O", 0.6147, 0.4246, 0.7253], ["N", 0.7251, 0.0184, 0.7867], ["Sc", 0.9119, 0.0449, 0.8624], ["Y", 0.0977, 0.375, 0.707], ["Y", 0.8496, 0.8199, 0.9432], ["Y", 0.339, 0.4907, 0.6415], ["O", 0.331, 0.6542, 0.6136], ["O", 0.0021, 0.8039, 0.7292], ["Sc", 0.7586, 0.0275, 0.7011], ["Y", 0.7701, 0.7212, 0.706], ["O", 0.4983, 0.9084, 0.9013], ["O", 0.3356, 0.1804, 0.6136], ["Y", 0.7588, 0.3529, 0.703], ["O", 0.8343, 0.6509, 0.9664], ["O", 0.3075, 0.1421, 0.7321], ["N", 0.1016, 0.7539, 0.7922], ["Y", 0.9624, 0.7922, 0.8246], ["O", 0.4562, 0.7164, 0.7879], ["N", 0.3454, 0.1876, 0.9648], ["O", 0.6753, 0.339, 0.9668], ["N", 0.2934, 0.3484, 0.9038], ["O", 0.5772, 0.9289, 0.669], ["O", 0.0025, 0.0077, 0.9651], ["Y", 0.2548, 0.4715, 0.8708], ["N", 0.9657, 0.4672, 0.7292], ["Y", 0.9929, 0.3583, 0.6394], ["O", 0.1566, 0.8543, 0.6691], ["Y", 0.702, 0.6879, 0.8746], ["O", 0.9905, 0.0021, 0.6147], ["N", 0.3356, 0.6781, 0.9606], ["Y", 0.6523, 0.4875, 0.6436], ["O", 0.3561, 0.1016, 0.906], ["O", 0.167, 0.3221, 0.9644], ["O", 0.6729, 0.3355, 0.6143], ["Sc", 0.5019, 0.1906, 0.9429], ["Y", 0.2896, 0.7472, 0.813], ["O", 0.8517, 0.5803, 0.6739], ["Y", 0.3122, 0.8375, 0.9377], ["N", 0.5016, 0.0113, 0.9609], ["Y", 0.547, 0.1264, 0.8798], ["N", 0.4648, 0.3937, 0.7874], ["O", 0.8072, 0.6061, 0.8489], ["O", 0.5156, 0.5419, 0.6751], ["N", 0.4964, 0.2345, 0.846], ["O", 0.6819, 0.1406, 0.73], ["Y", 0.7917, 0.9612, 0.6402], ["O", 0.2236, 0.2268, 0.6784], ["Y", 0.273, 0.1766, 0.8655], ["Y", 0.6266, 0.1538, 0.6455], ["O", 0.6857, 0.8462, 0.9645], ["O", 0.824, 0.1638, 0.6146], ["N", 0.1987, 0.5529, 0.6712]]}, "structure_after_r2scan": {"lattice_angstrom": [[9.228, 5.328, 0.0], [-9.228, 5.328, 0.0], [0.0, 0.0, 47.334]], "sites_fractional": [["Si", 0.9987, 0.5058, 0.5787], ["Si", 0.167, 0.8359, 0.5798], ["Si", 0.9986, 0.999, 0.5793], ["Si", 0.1641, 0.3306, 0.5791], ["Si", 0.3329, 0.6655, 0.5784], ["Si", 0.3346, 0.1686, 0.5792], ["Si", 0.5019, 0.4979, 0.5778], ["Si", 0.6596, 0.8264, 0.5787], ["Si", 0.4932, 0.9968, 0.5799], ["Si", 0.6672, 0.3308, 0.5787], ["Si", 0.8301, 0.666, 0.579], ["Si", 0.8277, 0.1622, 0.579], ["C", 0.1669, 0.6676, 0.5659], ["C", 0.3311, 0.0012, 0.5654], ["C", 0.1648, 0.166, 0.5661], ["C", 0.3321, 0.4972, 0.5661], ["C", 0.4971, 0.8317, 0.5654], ["C", 0.5015, 0.3322, 0.5654], ["C", 0.6655, 0.6647, 0.565], ["C", 0.8306, 0.9973, 0.5664], ["C", 0.6641, 0.1637, 0.5659], ["C", 0.8315, 0.5002, 0.5656], ["C", 0.9976, 0.8324, 0.5662], ["C", 0.9971, 0.3337, 0.5673], ["Si", 0.1669, 0.6673, 0.5259], ["Si", 0.3329, 0.0001, 0.526], ["Si", 0.1663, 0.1662, 0.526], ["Si", 0.3331, 0.4993, 0.5258], ["Si", 0.4993, 0.8332, 0.5258], ["Si", 0.5004, 0.3327, 0.5257], ["Si", 0.6667, 0.6663, 0.5255], ["Si", 0.8327, 0.9993, 0.5261], ["Si", 0.6657, 0.1657, 0.5259], ["Si", 0.8329, 0.5002, 0.5257], ["Si", 0.9996, 0.8333, 0.5261], ["Si", 0.9993, 0.3335, 0.5262], ["C", 0.1667, 0.5, 0.5126], ["C", 0.3333, 0.8333, 0.5126], ["C", 0.1667, 1.0, 0.5126], ["C", 0.3333, 0.3333, 0.5126], ["C", 0.5, 0.6667, 0.5126], ["C", 0.5, 0.1667, 0.5126], ["C", 0.6667, 0.5, 0.5126], ["C", 0.8333, 0.8333, 0.5126], ["C", 0.6667, 1.0, 0.5126], ["C", 0.8333, 0.3333, 0.5126], ["C", 0.0, 0.6667, 0.5126], ["C", 0.0, 0.1667, 0.5126], ["Si", 0.1667, 0.5, 0.4726], ["Si", 0.3333, 0.8333, 0.4726], ["Si", 0.1667, 1.0, 0.4726], ["Si", 0.3333, 0.3333, 0.4726], ["Si", 0.5, 0.6667, 0.4726], ["Si", 0.5, 0.1667, 0.4726], ["Si", 0.6667, 0.5, 0.4726], ["Si", 0.8333, 0.8333, 0.4726], ["Si", 0.6667, 1.0, 0.4726], ["Si", 0.8333, 0.3333, 0.4726], ["Si", 0.0, 0.6667, 0.4726], ["Si", 0.0, 0.1667, 0.4726], ["C", 0.1667, 0.6667, 0.4592], ["C", 0.3333, 0.0, 0.4592], ["C", 0.1667, 0.1667, 0.4592], ["C", 0.3333, 0.5, 0.4592], ["C", 0.5, 0.8333, 0.4592], ["C", 0.5, 0.3333, 0.4592], ["C", 0.6667, 0.6667, 0.4592], ["C", 0.8333, 0.0, 0.4592], ["C", 0.6667, 0.1667, 0.4592], ["C", 0.8333, 0.5, 0.4592], ["C", 0.0, 0.8333, 0.4592], ["C", 0.0, 0.3333, 0.4592], ["Si", 0.1667, 0.6667, 0.4194], ["Si", 0.3333, 0.0, 0.4194], ["Si", 0.1667, 0.1667, 0.4194], ["Si", 0.3333, 0.5, 0.4194], ["Si", 0.5, 0.8333, 0.4194], ["Si", 0.5, 0.3333, 0.4194], ["Si", 0.6667, 0.6667, 0.4194], ["Si", 0.8333, 0.0, 0.4194], ["Si", 0.6667, 0.1667, 0.4194], ["Si", 0.8333, 0.5, 0.4194], ["Si", 0.0, 0.8333, 0.4194], ["Si", 0.0, 0.3333, 0.4194], ["C", 1.0, 0.5, 0.4062], ["C", 0.1667, 0.8333, 0.4062], ["C", 0.0, 0.0, 0.4062], ["C", 0.1667, 0.3333, 0.4062], ["C", 0.3333, 0.6667, 0.4062], ["C", 0.3333, 0.1667, 0.4062], ["C", 0.5, 0.5, 0.4062], ["C", 0.6667, 0.8333, 0.4062], ["C", 0.5, 1.0, 0.4062], ["C", 0.6667, 0.3333, 0.4062], ["C", 0.8333, 0.6667, 0.4062], ["C", 0.8333, 0.1667, 0.4062], ["Si", 1.0, 0.5, 0.3662], ["Si", 0.1667, 0.8333, 0.3662], ["Si", 0.0, 0.0, 0.3662], ["Si", 0.1667, 0.3333, 0.3662], ["Si", 0.3333, 0.6667, 0.3662], ["Si", 0.3333, 0.1667, 0.3662], ["Si", 0.5, 0.5, 0.3662], ["Si", 0.6667, 0.8333, 0.3662], ["Si", 0.5, 1.0, 0.3662], ["Si", 0.6667, 0.3333, 0.3662], ["Si", 0.8333, 0.6667, 0.3662], ["Si", 0.8333, 0.1667, 0.3662], ["C", 0.1667, 0.6667, 0.3529], ["C", 0.3333, 0.0, 0.3529], ["C", 0.1667, 0.1667, 0.3529], ["C", 0.3333, 0.5, 0.3529], ["C", 0.5, 0.8333, 0.3529], ["C", 0.5, 0.3333, 0.3529], ["C", 0.6667, 0.6667, 0.3529], ["C", 0.8333, 0.0, 0.3529], ["C", 0.6667, 0.1667, 0.3529], ["C", 0.8333, 0.5, 0.3529], ["C", 0.0, 0.8333, 0.3529], ["C", 0.0, 0.3333, 0.3529], ["H", 0.1667, 0.6667, 0.3302], ["H", 0.3333, 0.0, 0.3302], ["H", 0.1667, 0.1667, 0.3302], ["H", 0.3333, 0.5, 0.3302], ["H", 0.5, 0.8333, 0.3302], ["H", 0.5, 0.3333, 0.3302], ["H", 0.6667, 0.6667, 0.3302], ["H", 0.8333, 0.0, 0.3302], ["H", 0.6667, 0.1667, 0.3302], ["H", 0.8333, 0.5, 0.3302], ["H", 0.0, 0.8333, 0.3302], ["H", 0.0, 0.3333, 0.3302], ["Si", 0.0047, 0.5032, 0.9998], ["Si", 0.1642, 0.8359, 0.9987], ["Si", 0.0006, 0.0009, 0.0008], ["Si", 0.1671, 0.3307, 0.9997], ["Si", 0.3343, 0.6702, 0.9968], ["Si", 0.3366, 0.1692, 0.0006], ["Si", 0.5072, 0.5022, 1.0], ["Si", 0.6684, 0.8329, 0.0006], ["Si", 0.499, 0.0004, 0.9983], ["Si", 0.6684, 0.3346, 0.002], ["Si", 0.8337, 0.6607, 0.0008], ["Si", 0.8341, 0.1672, 0.0006], ["C", 0.1689, 0.6703, 0.0122], ["C", 0.3334, 0.9997, 0.0129], ["C", 0.1671, 0.1662, 0.0136], ["C", 0.335, 0.501, 0.0115], ["C", 0.5014, 0.8342, 0.012], ["C", 0.5031, 0.3356, 0.0142], ["C", 0.67, 0.6681, 0.0137], ["C", 0.8342, 0.0013, 0.0133], ["C", 0.6666, 0.1656, 0.0132], ["C", 0.8365, 0.4984, 0.0142], ["C", 0.9985, 0.833, 0.0131], ["C", 0.002, 0.3338, 0.0127], ["Si", 0.1674, 0.6675, 0.0525], ["Si", 0.3333, 0.9994, 0.0527], ["Si", 0.1667, 0.1664, 0.0533], ["Si", 0.3335, 0.5005, 0.0523], ["Si", 0.4996, 0.8333, 0.0525], ["Si", 0.5004, 0.3338, 0.0535], ["Si", 0.6671, 0.6669, 0.0533], ["Si", 0.8334, 0.0003, 0.0533], ["Si", 0.6661, 0.1658, 0.0531], ["Si", 0.8341, 0.4998, 0.0536], ["Si", 0.9999, 0.8333, 0.0531], ["Si", 0.0004, 0.3335, 0.053], ["C", 0.1667, 0.5, 0.0664], ["C", 0.3333, 0.8333, 0.0664], ["C", 0.1667, 1.0, 0.0664], ["C", 0.3333, 0.3333, 0.0664], ["C", 0.5, 0.6667, 0.0664], ["C", 0.5, 0.1667, 0.0664], ["C", 0.6667, 0.5, 0.0664], ["C", 0.8333, 0.8333, 0.0664], ["C", 0.6667, 1.0, 0.0664], ["C", 0.8333, 0.3333, 0.0664], ["C", 0.0, 0.6667, 0.0664], ["C", 0.0, 0.1667, 0.0664], ["Si", 0.1667, 0.5, 0.1064], ["Si", 0.3333, 0.8333, 0.1064], ["Si", 0.1667, 1.0, 0.1064], ["Si", 0.3333, 0.3333, 0.1064], ["Si", 0.5, 0.6667, 0.1064], ["Si", 0.5, 0.1667, 0.1064], ["Si", 0.6667, 0.5, 0.1064], ["Si", 0.8333, 0.8333, 0.1064], ["Si", 0.6667, 1.0, 0.1064], ["Si", 0.8333, 0.3333, 0.1064], ["Si", 0.0, 0.6667, 0.1064], ["Si", 0.0, 0.1667, 0.1064], ["C", 0.1667, 0.6667, 0.1197], ["C", 0.3333, 0.0, 0.1197], ["C", 0.1667, 0.1667, 0.1197], ["C", 0.3333, 0.5, 0.1197], ["C", 0.5, 0.8333, 0.1197], ["C", 0.5, 0.3333, 0.1197], ["C", 0.6667, 0.6667, 0.1197], ["C", 0.8333, 0.0, 0.1197], ["C", 0.6667, 0.1667, 0.1197], ["C", 0.8333, 0.5, 0.1197], ["C", 0.0, 0.8333, 0.1197], ["C", 0.0, 0.3333, 0.1197], ["Si", 0.1667, 0.6667, 0.1596], ["Si", 0.3333, 0.0, 0.1596], ["Si", 0.1667, 0.1667, 0.1596], ["Si", 0.3333, 0.5, 0.1596], ["Si", 0.5, 0.8333, 0.1596], ["Si", 0.5, 0.3333, 0.1596], ["Si", 0.6667, 0.6667, 0.1596], ["Si", 0.8333, 0.0, 0.1596], ["Si", 0.6667, 0.1667, 0.1596], ["Si", 0.8333, 0.5, 0.1596], ["Si", 0.0, 0.8333, 0.1596], ["Si", 0.0, 0.3333, 0.1596], ["C", 1.0, 0.5, 0.1728], ["C", 0.1667, 0.8333, 0.1728], ["C", 0.0, 0.0, 0.1728], ["C", 0.1667, 0.3333, 0.1728], ["C", 0.3333, 0.6667, 0.1728], ["C", 0.3333, 0.1667, 0.1728], ["C", 0.5, 0.5, 0.1728], ["C", 0.6667, 0.8333, 0.1728], ["C", 0.5, 1.0, 0.1728], ["C", 0.6667, 0.3333, 0.1728], ["C", 0.8333, 0.6667, 0.1728], ["C", 0.8333, 0.1667, 0.1728], ["Si", 1.0, 0.5, 0.2128], ["Si", 0.1667, 0.8333, 0.2128], ["Si", 0.0, 0.0, 0.2128], ["Si", 0.1667, 0.3333, 0.2128], ["Si", 0.3333, 0.6667, 0.2128], ["Si", 0.3333, 0.1667, 0.2128], ["Si", 0.5, 0.5, 0.2128], ["Si", 0.6667, 0.8333, 0.2128], ["Si", 0.5, 1.0, 0.2128], ["Si", 0.6667, 0.3333, 0.2128], ["Si", 0.8333, 0.6667, 0.2128], ["Si", 0.8333, 0.1667, 0.2128], ["C", 0.1667, 0.6667, 0.2261], ["C", 0.3333, 0.0, 0.2261], ["C", 0.1667, 0.1667, 0.2261], ["C", 0.3333, 0.5, 0.2261], ["C", 0.5, 0.8333, 0.2261], ["C", 0.5, 0.3333, 0.2261], ["C", 0.6667, 0.6667, 0.2261], ["C", 0.8333, 0.0, 0.2261], ["C", 0.6667, 0.1667, 0.2261], ["C", 0.8333, 0.5, 0.2261], ["C", 0.0, 0.8333, 0.2261], ["C", 0.0, 0.3333, 0.2261], ["H", 0.1667, 0.6667, 0.2487], ["H", 0.3333, 0.0, 0.2487], ["H", 0.1667, 0.1667, 0.2487], ["H", 0.3333, 0.5, 0.2487], ["H", 0.5, 0.8333, 0.2487], ["H", 0.5, 0.3333, 0.2487], ["H", 0.6667, 0.6667, 0.2487], ["H", 0.8333, 0.0, 0.2487], ["H", 0.6667, 0.1667, 0.2487], ["H", 0.8333, 0.5, 0.2487], ["H", 0.0, 0.8333, 0.2487], ["H", 0.0, 0.3333, 0.2487], ["Y", 0.8846, 0.5314, 0.7688], ["Y", 0.4708, 0.2051, 0.7608], ["O", 0.7713, 0.6516, 0.7918], ["N", 0.1638, 0.8364, 0.6158], ["O", 0.7221, 0.0634, 0.8551], ["Y", 0.3433, 0.8193, 0.6428], ["O", 0.5238, 0.5105, 0.9657], ["O", 0.1552, 0.8427, 0.9641], ["O", 0.4771, 0.6206, 0.8653], ["Y", 0.1843, 0.0333, 0.6412], ["O", 0.0466, 0.923, 0.8564], ["O", 0.4335, 0.8666, 0.841], ["N", 0.8562, 0.2183, 0.6753], ["Y", 0.9709, 0.3031, 0.8281], ["Y", 0.5879, 0.0597, 0.8141], ["O", 0.8256, 0.658, 0.6145], ["O", 0.5549, 0.2702, 0.6708], ["O", 0.7432, 0.8054, 0.8397], ["O", 0.4154, 0.9769, 0.7799], ["Y", 0.6689, 0.9889, 0.9358], ["N", 0.2894, 0.7441, 0.7295], ["O", 0.5083, 0.4952, 0.6126], ["N", 0.4816, 0.989, 0.6154], ["Y", 0.3983, 0.6333, 0.7049], ["O", 0.9563, 0.1151, 0.7276], ["O", 0.829, 0.1694, 0.9648], ["O", 0.0003, 0.4966, 0.9651], ["O", 0.9944, 0.5204, 0.614], ["Y", 0.5231, 0.8783, 0.7524], ["Y", 0.2004, 0.8538, 0.7577], ["Y", 0.0698, 0.0048, 0.7108], ["Y", 0.352, 0.4952, 0.9432], ["O", 0.067, 0.3201, 0.7873], ["Y", 0.1832, 0.1497, 0.938], ["Y", 0.3039, 0.4253, 0.7728], ["Y", 0.8549, 0.1832, 0.7626], ["N", 0.8653, 0.8939, 0.6815], ["O", 0.6514, 0.8091, 0.6127], ["Sc", 0.4212, 0.3216, 0.6975], ["N", 0.7745, 0.8587, 0.8994], ["Sc", 0.5669, 0.8411, 0.8666], ["N", 0.0751, 0.2056, 0.8541], ["Sc", 0.995, 0.6851, 0.6378], ["O", 0.1388, 0.5129, 0.843], ["O", 0.6927, 0.2144, 0.916], ["Sc", 0.658, 0.7622, 0.7986], ["O", 0.1602, 0.3328, 0.6147], ["Sc", 0.8386, 0.342, 0.9464], ["N", 0.74, 0.3003, 0.7938], ["Y", 0.0819, 0.648, 0.702], ["Y", 0.6114, 0.3884, 0.8199], ["O", 0.3056, 0.4154, 0.7249], ["N", 0.6202, 0.7817, 0.7222], ["O", 0.5814, 0.3625, 0.7261], ["N", 0.7036, 0.968, 0.7873], ["Sc", 0.899, 0.9947, 0.8628], ["Y", 0.0668, 0.328, 0.706], ["Y", 0.8465, 0.8111, 0.9433], ["Y", 0.3431, 0.4922, 0.639], ["O", 0.3314, 0.6558, 0.6135], ["O", 0.9814, 0.7574, 0.7297], ["Sc", 0.7404, 0.9894, 0.7005], ["Y", 0.7587, 0.6919, 0.7052], ["O", 0.497, 0.8931, 0.9018], ["O", 0.336, 0.1816, 0.6135], ["Y", 0.7374, 0.3072, 0.7045], ["O", 0.8313, 0.6452, 0.9665], ["O", 0.2611, 0.0704, 0.7393], ["N", 0.0771, 0.6966, 0.7947], ["Y", 0.9372, 0.7394, 0.8261], ["O", 0.4318, 0.6618, 0.7894], ["N", 0.3471, 0.182, 0.9651], ["O", 0.6739, 0.3323, 0.9667], ["N", 0.2933, 0.3318, 0.9055], ["O", 0.5893, 0.9332, 0.6673], ["O", 0.9957, 0.0021, 0.9653], ["Y", 0.2545, 0.4287, 0.869], ["N", 0.9422, 0.423, 0.7303], ["Y", 0.9945, 0.3537, 0.6394], ["O", 0.1509, 0.8288, 0.6702], ["Y", 0.6813, 0.6433, 0.8765], ["O", 0.9993, 0.0023, 0.6147], ["N", 0.3362, 0.6778, 0.9605], ["Y", 0.6512, 0.4725, 0.6429], ["O", 0.3509, 0.074, 0.9067], ["O", 0.1673, 0.3195, 0.9645], ["O", 0.6763, 0.3299, 0.6137], ["Sc", 0.5007, 0.1852, 0.9427], ["Y", 0.2678, 0.6929, 0.8152], ["O", 0.8465, 0.5599, 0.6736], ["Y", 0.3082, 0.8337, 0.9372], ["N", 0.499, 0.0064, 0.9612], ["Y", 0.5495, 0.1068, 0.8805], ["N", 0.4384, 0.3465, 0.7885], ["O", 0.7821, 0.5557, 0.8509], ["O", 0.5053, 0.5145, 0.6753], ["N", 0.4759, 0.1922, 0.8464], ["O", 0.6657, 0.0971, 0.7303], ["Y", 0.8031, 0.9553, 0.64], ["O", 0.2187, 0.1781, 0.681], ["Y", 0.2564, 0.1249, 0.8666], ["Y", 0.6337, 0.1438, 0.6433], ["O", 0.6857, 0.8405, 0.9653], ["O", 0.8243, 0.1578, 0.6146], ["N", 0.1904, 0.5238, 0.672]]}, "definitions": "The barrier for holes is the channel's valence edge less the insulator's, and that for electrons is the insulator's conduction edge less the channel's. By our own rule, the glass's valence edge passes over one filled level for every 20 anions, which in oxides usually puts it 0.2 to 0.7 eV under the highest, and with nitrogen can put it further. Its conduction edge passes over up to as many empty levels that are spread over fewer than ten atoms.", "run_times": ["r²SCAN and HSE06 on the channel's crystal (8 atoms): 8 s on 16 vCPUs (Intel Xeon).", "melt, quench and vibrations of the glass with PET-MAD, 6 runs (104 atoms): 663 to 1,874 s each on 4 vCPUs (AMD EPYC, Intel Xeon).", "r²SCAN relaxation of the glass in the DFT code, 6 runs (104 atoms): 215 to 1,528 s each on 16 vCPUs (Intel Xeon).", "levels of the glass in the DFT code, once with HSE06 and twice with dielectric-dependent PBE0, 6 runs (104 atoms): 352 to 509 s each on 16 vCPUs (Intel Xeon).", "melt and quench of the insulator on the channel with PET-MAD, 10 runs (273 atoms): 1,063 to 1,274 s each on 16 vCPUs (AMD EPYC, Intel Xeon).", "r²SCAN relaxation of the stack in the DFT code, 10 runs (369 atoms): 383 to 581 s each on 16 vCPUs (Intel Xeon)."]}